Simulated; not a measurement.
{"formula": "Fr2LiMnO4", "space_group": "Cmc2_1", "property": "altermagnetism and spin splitting", "method": {"name": "r²SCAN+U (U = 1.7 eV on Mn)", "program": "dft", "known_error": "Its classing of a given order agreed with a second analysis for all 137 antiferromagnets in our tests, and r²SCAN overstated the largest splitting by 40% in the one metal that we set against photoemission (Yang et al., arXiv:2405.12575)."}, "notes": ["These values belong to the calculated collinear order, which may well not be the real one, and another order would have others.", "In the calculated order, spins are opposed in all of the Mn–Mn pairs at 5.27 Å and in none at 6.06 Å. The real crystal's pattern can be another.", "The remaining notes are on the crystal's structure and ground state.", "Nearly all the compounds of Fr from which the hull is built are copies of like elements' compounds, so a missing competing phase is likelier than usual.", "In our tests on oxides, the gap in r²SCAN with a U missed measured ones by 0.5 eV on average, and was about as often too wide as too narrow.", "r²SCAN+U can choose the wrong magnetic order, or give one to a crystal that really has none."], "caution": "Some of these results are doubtful; see the notes after them.", "structure": {"cell": {"a": 6.064, "b": 12.461, "c": 8.289}, "sites": [["Fr", "4a", 0, 0.0742, 0], ["Fr", "4a", 0, 0.3942, 0.1393], ["Li", "4a", 0, 0.2095, 0.4176], ["Mn", "4a", 0, 0.2976, 0.6991], ["O", "4a", 0, 0.1651, 0.6467], ["O", "4a", 0, 0.3582, 0.5153], ["O", "8b", 0.2317, 0.329, 0.8022]], "relaxed_in": "r²SCAN+U (U = 1.7 eV on Mn)", "starting_structure": "a guess, made by putting other elements into another crystal's structure, with its cell estimated from like compounds, by learned potentials and a fit to DFT's volumes"}, "values": {"is_altermagnet": true, "largest_spin_moment_within_a_sphere_μB": 1.55, "wave_type": "d", "mean_splitting_in_the_top_1_eV_of_filled_states_eV": 0.002, "mean_splitting_in_the_bottom_1_eV_of_empty_states_eV": 0.005, "largest_splitting_in_those_filled_states_eV": 0.014, "is_clearly_below_other_sorts_of_order": false, "best_other_order_less_best_altermagnet_meV_per_magnetic_atom": 0.0}, "ground_state": {"method": "r²SCAN+U", "program": "dft", "energy_above_hull_meV_per_atom": 0, "magnetic_order": "antiferromagnetic", "kind_of_order_is_decided_in_this_method": false}, "notes_on_the_results": {"notes": ["It is an altermagnet, of d-wave type. No translation or inversion takes one spin's atoms to the other's, but a twofold screw rotation does. So the two spins' bands are split, with a sign that changes across two surfaces through Γ. Of the orders that were searched, the best that isn't an altermagnet lies within 0.5 meV per Mn of it, which is too close to rank. That compares the best order of each sort on the structure and k-points of the search's rougher runs, and so leaves out what each gains by relaxing. An order that alternates from cell to cell is no altermagnet. For each of the 5 distinct ways to double the cell, the one that is most like this order was also run, with no atom moved from this order's own relaxed structure. The lowest of those, which alternates across the (010) planes, lies within 0.5 meV per Mn of it, which is too close to rank. The energy that is given for the best other order counts the lowest of the doubled cells too.", "The splittings leave out spin–orbit coupling, and are between each band and the same band of the other spin at its k-point. A mean splitting is over a mesh of 251 k-points that is skewed to keep off the planes where symmetry allows no splitting. The largest splitting found in the top 1 eV of the filled states is 0.014 eV, between −0.23 and −0.22 eV from the valence top, at a point near k = (0.34, 0.53, 0.25). Bands are paired in order of energy, which understates a splitting where they cross. Here k is in the reciprocal axes of the conventional cell.", "The remaining notes are on the crystal's structure and ground state.", "The magnetic order is undecided, since the lowest states are too close to rank with confidence.", "The gap depends on the order: in r²SCAN+U and on the same k-points, another state, with a net moment of 2.0 μB per formula unit, has a gap that is 0.06 eV narrower."]}, "run_times": {"this_property": ["r²SCAN+U single point with band energies (16 atoms, 144 k-points, bands at 125 k-points, spin-polarised): 3.1 min on 16 vCPUs (Intel Xeon).", "r²SCAN+U single point, 6 runs (spin-polarised): from 41 s (16 atoms, 96 k-points) to 95 s (32 atoms, 48 k-points) on 16 vCPUs (Intel Xeon), summing to 7.1 min.", "Together these used 2.7 vCPU-hours."]}}